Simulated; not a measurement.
{"material": "amorphous Ti₀.₈Y₀.₂O₁.₉ on Si", "family": "amorphous insulators on silicon, germanium and other cubic channels", "design": {"channel": "Si", "host": "Ti", "guest": "Y", "share": 0.2, "nitrogen": 0}, "what": "one cell of amorphous Ti₀.₈Y₀.₂O₁.₉", "formula": "Ti32Y8O76", "method": "Quenched from the melt with the learned potential PET-MAD, which also gave the vibrations, and relaxed with its cell in r²SCAN (our DFT code). The gap with vibrations is from one snapshot, so its difference from the gap at rest is noisy. A gap is at Γ. It passes over one filled level for every 20 anions, and up to as many empty ones that are spread over fewer than ten atoms. The number of empty levels that are passed over is 0 in r²SCAN, 0 in HSE06, and in dielectric-dependent PBE0 0 at rest and 1 in the snapshot. So those four gaps may not all end on the same level. With no empty level passed over in each, and the same filled ones, the gaps would be 3.24, 4.45, 4.95 and 4.74 eV. Our DFT code is version 0.2.0, and VASP is version 6.6.1, in our patched build r10. PET-MAD gives forces in two ways, as the gradient of its energy and by a quicker direct prediction, which needn't agree with it. This cell was quenched with the gradient, and the glasses in the method's own check against measurements with the direct forces. The optical permittivity is from r²SCAN in VASP.", "check_against_measurements": {"summary": "This method failed its check, against internal photoemission from one group on 12 channels and photoemission from seven groups on silicon. Between channels, a change in the insulator's conduction edge over the channel's valence edge was 0.68 eV off (root mean square), where 0.5 was allowed and predicting no change gives 0.70. A change of insulator was 0.69 eV off for electrons, against 0.64, and 0.87 for holes, against 0.92. Without silica, both were about twice as far off as predicting no change. Against internal photoemission, the conduction edges of insulators other than silica lay 0.5 eV too low on silicon, on average, and 0.5 eV too high on germanium. Barriers for holes were 0.7 eV too high on average, and Al₂O₃'s and HfO₂'s on silicon 0.9 to 2.3 eV too high. Nine of the alloy channels weren't compared, SiGe among them. The channel's gap, which the barrier for electrons subtracts, is unchecked, as are the density, the permittivity and the bonds.", "properties": {}}, "caveats": ["By our own rule, a cell is partly crystallised if its cations' strongest Bragg peak is over half a perfect crystal's. Glassy ones have 0.15 to 0.4 of it, and some lie between.", "The hybrid's gaps of these glasses can miss those of real films by about 2 eV either way. Silica's is 9.9 eV against a measured 8.9 (Afanas'ev and Stesmans, 2000)."], "quench_ps": 14.7, "partly_crystallised": false, "density_g_cm3": 3.792, "optical_permittivity_zz": 4.484, "gap_ev": {"r2scan": 3.242, "hse06": 4.446, "dielectric_dependent_pbe0": 4.952, "dielectric_dependent_pbe0_with_vibrations": 4.894}, "cations": {"Ti": {"anions_around": 5.406, "median_bond_angstrom": 1.917}, "Y": {"anions_around": 7.25, "median_bond_angstrom": 2.343}}, "largest_force_left_ev_angstrom": 0.035, "structure_from_learned_potential": {"lattice_angstrom": [[11.485, 0.0, 0.0], [0.0, 11.485, 0.0], [0.0, 0.0, 11.485]], "sites_fractional": [["O", 0.0385, 0.8028, 0.1672], ["O", 0.9153, 0.3982, 0.2227], ["O", 0.2026, 0.0337, 0.5161], ["O", 0.9025, 0.4063, 0.8509], ["Ti", 0.2582, 0.9025, 0.6082], ["Ti", 0.0815, 0.6693, 0.4894], ["Ti", 0.9356, 0.3693, 0.5802], ["Ti", 0.6521, 0.3656, 0.3725], ["O", 0.704, 0.0812, 0.6521], ["O", 0.9366, 0.9913, 0.5883], ["O", 0.9832, 0.5086, 0.4415], ["Ti", 0.453, 0.6853, 0.6927], ["O", 0.0053, 0.833, 0.8898], ["O", 0.5444, 0.8599, 0.6668], ["Ti", 0.1564, 0.5243, 0.9421], ["Y", 0.0276, 0.0889, 0.4414], ["Ti", 0.3156, 0.1771, 0.7438], ["O", 0.2114, 0.8809, 0.9825], ["O", 0.9354, 0.7382, 0.4295], ["Ti", 0.9071, 0.0865, 0.0069], ["O", 0.6927, 0.2746, 0.2386], ["Ti", 0.1487, 0.1249, 0.1721], ["O", 0.2105, 0.1179, 0.8736], ["Ti", 0.6558, 0.6259, 0.9031], ["O", 0.2355, 0.5617, 0.8155], ["O", 0.4914, 0.2508, 0.0332], ["Ti", 0.311, 0.0255, 0.3938], ["O", 0.7937, 0.403, 0.4279], ["O", 0.823, 0.1155, 0.4202], ["O", 0.5168, 0.6982, 0.538], ["O", 0.806, 0.6685, 0.807], ["O", 0.0239, 0.2846, 0.4639], ["O", 0.6072, 0.2362, 0.4656], ["Ti", 0.4305, 0.3036, 0.4696], ["O", 0.1989, 0.5701, 0.5423], ["O", 0.901, 0.2457, 0.0016], ["O", 0.4138, 0.9886, 0.2577], ["O", 0.1579, 0.9267, 0.7465], ["O", 0.841, 0.1158, 0.1621], ["Ti", 0.036, 0.3736, 0.3284], ["Ti", 0.9261, 0.8007, 0.2735], ["Ti", 0.7956, 0.02, 0.2826], ["O", 0.5407, 0.69, 0.83], ["Y", 0.8279, 0.7877, 0.5847], ["O", 0.1558, 0.6646, 0.3531], ["O", 0.3778, 0.1676, 0.388], ["O", 0.5982, 0.5898, 0.0494], ["O", 0.6703, 0.472, 0.8518], ["Ti", 0.6763, 0.0929, 0.4869], ["O", 0.5253, 0.0282, 0.5324], ["Ti", 0.5708, 0.1487, 0.9314], ["Ti", 0.8333, 0.5651, 0.3892], ["Y", 0.6797, 0.7008, 0.1808], ["O", 0.7063, 0.2072, 0.8823], ["O", 0.3075, 0.7808, 0.1994], ["O", 0.3082, 0.4006, 0.467], ["O", 0.9436, 0.9543, 0.3304], ["O", 0.5443, 0.4481, 0.4785], ["Ti", 0.8525, 0.8199, 0.8799], ["Ti", 0.5278, 0.0162, 0.6982], ["O", 0.2758, 0.1941, 0.1169], ["Y", 0.5341, 0.4274, 0.1222], ["O", 0.8076, 0.9614, 0.9771], ["Ti", 0.3089, 0.308, 0.9938], ["O", 0.3671, 0.8874, 0.47], ["O", 0.6467, 0.5302, 0.2923], ["O", 0.6101, 0.0604, 0.0749], ["O", 0.5841, 0.9745, 0.872], ["Y", 0.1315, 0.7273, 0.7635], ["O", 0.1855, 0.241, 0.685], ["O", 0.4224, 0.5407, 0.6766], ["O", 0.0272, 0.5906, 0.8772], ["Ti", 0.7637, 0.3581, 0.9034], ["Ti", 0.4463, 0.8392, 0.2298], ["O", 0.4911, 0.3383, 0.2888], ["O", 0.7829, 0.8668, 0.2168], ["Ti", 0.6434, 0.9213, 0.0046], ["O", 0.363, 0.0176, 0.6914], ["O", 0.4039, 0.5821, 0.3409], ["O", 0.8509, 0.6481, 0.2479], ["O", 0.9105, 0.2253, 0.6651], ["Ti", 0.5439, 0.5933, 0.4153], ["Ti", 0.8632, 0.0647, 0.698], ["Y", 0.0449, 0.2647, 0.8176], ["Ti", 0.2566, 0.5377, 0.3842], ["Ti", 0.1821, 0.7791, 0.1029], ["Ti", 0.8265, 0.2933, 0.15], ["O", 0.7278, 0.7642, 0.9882], ["O", 0.1848, 0.6338, 0.0527], ["O", 0.9657, 0.0787, 0.8433], ["O", 0.5422, 0.8343, 0.104], ["Ti", 0.9139, 0.5479, 0.7544], ["O", 0.8161, 0.899, 0.7504], ["O", 0.5524, 0.7672, 0.3317], ["Ti", 0.547, 0.8607, 0.4994], ["O", 0.0564, 0.2179, 0.2556], ["O", 0.1483, 0.3614, 0.9593], ["O", 0.1381, 0.8029, 0.5609], ["O", 0.3402, 0.3116, 0.8372], ["O", 0.6411, 0.0436, 0.3225], ["Ti", 0.1276, 0.983, 0.8888], ["O", 0.1689, 0.4396, 0.2889], ["O", 0.9824, 0.6647, 0.653], ["O", 0.8308, 0.4742, 0.6421], ["O", 0.3991, 0.2618, 0.6154], ["Y", 0.5109, 0.1558, 0.2253], ["O", 0.3549, 0.4404, 0.049], ["O", 0.0562, 0.0525, 0.0537], ["Y", 0.2699, 0.4292, 0.6635], ["O", 0.1825, 0.0265, 0.2922], ["O", 0.317, 0.771, 0.6957], ["O", 0.7323, 0.3885, 0.0579], ["O", 0.7343, 0.642, 0.4794], ["O", 0.7007, 0.8963, 0.4873], ["O", 0.4896, 0.1511, 0.797], ["O", 0.0448, 0.4247, 0.6799]]}, "structure_after_r2scan": {"lattice_angstrom": [[11.373, 0.109, -0.083], [0.109, 11.43, -0.022], [-0.083, -0.022, 11.655]], "sites_fractional": [["O", 0.0429, 0.8176, 0.1711], ["O", 0.9058, 0.4289, 0.2333], ["O", 0.2017, 0.0358, 0.522], ["O", 0.8883, 0.4063, 0.8494], ["Ti", 0.2589, 0.8984, 0.6091], ["Ti", 0.0811, 0.6738, 0.4812], ["Ti", 0.9132, 0.3605, 0.576], ["Ti", 0.6641, 0.3526, 0.3637], ["O", 0.6966, 0.0713, 0.6539], ["O", 0.9341, 0.982, 0.5931], ["O", 0.984, 0.5274, 0.4282], ["Ti", 0.4589, 0.6763, 0.6927], ["O", 0.0064, 0.8261, 0.8894], ["O", 0.5447, 0.8551, 0.6669], ["Ti", 0.1636, 0.5208, 0.9365], ["Y", 0.0192, 0.0908, 0.4574], ["Ti", 0.3093, 0.1684, 0.7498], ["O", 0.2149, 0.8741, 0.9804], ["O", 0.951, 0.7768, 0.4269], ["Ti", 0.9111, 0.0867, 0.9987], ["O", 0.7619, 0.2455, 0.2749], ["Ti", 0.1386, 0.1387, 0.1713], ["O", 0.2175, 0.1135, 0.8767], ["Ti", 0.6569, 0.6246, 0.9153], ["O", 0.2444, 0.5616, 0.8139], ["O", 0.4802, 0.2433, 0.0201], ["Ti", 0.3085, 0.0386, 0.4016], ["O", 0.7999, 0.4022, 0.438], ["O", 0.8153, 0.1036, 0.437], ["O", 0.522, 0.6904, 0.5397], ["O", 0.8036, 0.655, 0.8262], ["O", 0.0159, 0.2885, 0.4541], ["O", 0.609, 0.2362, 0.4649], ["Ti", 0.4424, 0.2967, 0.4879], ["O", 0.1935, 0.5676, 0.5453], ["O", 0.9135, 0.2485, 0.9945], ["O", 0.3934, 0.9894, 0.2621], ["O", 0.1607, 0.921, 0.7496], ["O", 0.8496, 0.1116, 0.1426], ["Ti", 0.0317, 0.3905, 0.331], ["Ti", 0.9263, 0.8248, 0.2739], ["Ti", 0.7902, 0.0491, 0.2771], ["O", 0.5424, 0.6831, 0.833], ["Y", 0.8333, 0.7974, 0.5747], ["O", 0.1667, 0.6704, 0.3573], ["O", 0.3829, 0.1782, 0.3868], ["O", 0.5969, 0.6024, 0.0625], ["O", 0.6492, 0.4588, 0.8969], ["Ti", 0.6655, 0.0799, 0.4821], ["O", 0.5131, 0.0272, 0.5354], ["Ti", 0.5733, 0.143, 0.928], ["Ti", 0.8276, 0.562, 0.3742], ["Y", 0.68, 0.714, 0.1894], ["O", 0.7122, 0.2003, 0.8823], ["O", 0.3087, 0.7696, 0.1896], ["O", 0.3213, 0.4022, 0.4761], ["O", 0.9448, 0.9849, 0.3164], ["O", 0.5508, 0.4395, 0.4684], ["Ti", 0.8516, 0.8133, 0.8809], ["Ti", 0.5291, 0.0125, 0.6983], ["O", 0.2741, 0.1961, 0.1212], ["Y", 0.5392, 0.428, 0.086], ["O", 0.8105, 0.9593, 0.9709], ["Ti", 0.305, 0.3019, 0.9857], ["O", 0.3615, 0.8871, 0.4705], ["O", 0.6639, 0.5316, 0.2988], ["O", 0.6124, 0.0664, 0.0759], ["O", 0.5854, 0.9711, 0.8779], ["Y", 0.1311, 0.7209, 0.7558], ["O", 0.1813, 0.2392, 0.6874], ["O", 0.4296, 0.5312, 0.6753], ["O", 0.0327, 0.5792, 0.8623], ["Ti", 0.7658, 0.3479, 0.9213], ["Ti", 0.4391, 0.8408, 0.2306], ["O", 0.541, 0.3297, 0.249], ["O", 0.7771, 0.8892, 0.2192], ["Ti", 0.6482, 0.9228, 0.0109], ["O", 0.3605, 0.0124, 0.6948], ["O", 0.4084, 0.5784, 0.3461], ["O", 0.8543, 0.6707, 0.2528], ["O", 0.9029, 0.2175, 0.6561], ["Ti", 0.552, 0.5873, 0.4152], ["Ti", 0.8566, 0.0553, 0.7009], ["Y", 0.0338, 0.267, 0.8124], ["Ti", 0.2624, 0.5356, 0.3933], ["Ti", 0.1776, 0.7752, 0.0985], ["Ti", 0.8596, 0.2905, 0.161], ["O", 0.7279, 0.7659, 0.9961], ["O", 0.1674, 0.6288, 0.0518], ["O", 0.9673, 0.0754, 0.8362], ["O", 0.54, 0.8458, 0.1116], ["Ti", 0.9116, 0.5433, 0.7463], ["O", 0.8145, 0.8897, 0.7496], ["O", 0.5453, 0.7686, 0.3335], ["Ti", 0.5357, 0.8543, 0.5017], ["O", 0.0335, 0.2492, 0.2198], ["O", 0.1446, 0.3578, 0.9475], ["O", 0.138, 0.8015, 0.5671], ["O", 0.3395, 0.3088, 0.8337], ["O", 0.6304, 0.0553, 0.3199], ["Ti", 0.1314, 0.9769, 0.8891], ["O", 0.1752, 0.4397, 0.2984], ["O", 0.9701, 0.6666, 0.6507], ["O", 0.8148, 0.4682, 0.6458], ["O", 0.402, 0.2555, 0.6236], ["Y", 0.4861, 0.1524, 0.2067], ["O", 0.3462, 0.4394, 0.0345], ["O", 0.0637, 0.0539, 0.0495], ["Y", 0.2709, 0.4256, 0.6655], ["O", 0.1725, 0.0656, 0.3072], ["O", 0.3217, 0.7638, 0.6918], ["O", 0.7356, 0.362, 0.0787], ["O", 0.7468, 0.6478, 0.4731], ["O", 0.6877, 0.8971, 0.4836], ["O", 0.4894, 0.1457, 0.7963], ["O", 0.0286, 0.4203, 0.6732]]}, "run_times": ["r²SCAN and HSE06 on the channel's crystal in our DFT code (8 atoms): 26 s on 16 vCPUs (Intel Xeon).", "melt and quench of the insulator on the channel with PET-MAD, 10 runs (220 atoms): 1,236 to 2,366 s each on 16 vCPUs (AMD EPYC).", "r²SCAN relaxation of the stack in our DFT code, 10 runs (220 atoms): 119 to 293 s each on 16 vCPUs (AMD EPYC, Intel Xeon).", "melt, quench and vibrations of the glass with PET-MAD, on its energy's gradient, 6 runs (116 atoms): 3,520 to 4,761 s each on 4 vCPUs (AMD EPYC).", "r²SCAN relaxation of the glass in our DFT code, 6 runs (116 atoms): 169 to 1,050 s each on 16 vCPUs (AMD EPYC, Intel Xeon).", "levels of the glass in our DFT code, once with HSE06 and twice with dielectric-dependent PBE0, 6 runs (116 atoms): 367 to 795 s each on 16 vCPUs (AMD EPYC, Intel Xeon)."]}